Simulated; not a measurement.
{"formula": "Sr2LuFeO6", "space_group": "Fm-3m", "property": "band gap", "method": {"name": "HSE06, without phonons or spin–orbit coupling", "program": "dft", "known_error": "In our tests on 44 magnetic insulators of 3d metals, HSE06 missed the measured gap, mostly an edge of absorption, by 0.7 eV on average, and was usually too wide."}, "notes": ["Whether the gap is direct is judged in the zone of the magnetic cell, which is twice as large as the crystal's primitive cell and folds its bands.", "Excitations within a partly filled d shell can absorb light far below this gap.", "The remaining notes are on the crystal's structure and ground state.", "r²SCAN+U can choose the wrong magnetic order, or give one to a crystal that really has none."], "structure": {"cell": {"a": 7.967}, "sites": [["Sr", "8c", 0.25, 0.25, 0.25], ["Lu", "4a", 0, 0, 0], ["Fe", "4b", 0.5, 0.5, 0.5], ["O", "24e", 0.2673, 0, 0]], "relaxed_in": "r²SCAN+U (U = 2.5 eV on Fe)", "starting_structure": "a calculated one from the Alexandria database"}, "values": {"band_gap_eV": 2.53, "gap_type": "indirect", "least_direct_gap_eV": 2.61, "sizes_of_the_largest_moments_within_atomic_spheres_μB": {"Fe": 2.7}}, "ground_state": {"method": "r²SCAN+U", "program": "dft", "energy_above_hull_meV_per_atom": 33, "band_gap_eV": 1.44, "magnetic_order": "antiferromagnetic"}, "run_times": {"this_property": ["HSE06 single point (20 atoms, 32 k-points, spin-polarised): 38 s on 16 vCPUs (Intel Xeon)."]}}